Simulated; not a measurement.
{"formula": "Mg2CuIn", "space_group": "P6_3/mmc", "property": "Bader charges", "method": {"name": "r²SCAN, with Bader's analysis of the density", "program": "our DFT code", "known_error": "In our tests on over 100 crystals, our DFT code's and VASP's mean charges of an element differed by 0.01 e in the median, and by about 0.3 e at most, in perchlorates, where our DFT code's match a calculation with all the electrons."}, "notes": ["A Bader charge is not an oxidation state: in a salt it's usually smaller, and in an alloy it also counts how the atoms share the space.", "Our own script averages the atoms' charges, and gives any maximum of the density on a bond between two like atoms of a non-metal or metalloid to those atoms.", "Electrons between the atoms, as in an electride, count as an atom's unless the density has a maximum there."], "structure": {"cell": {"a": 4.565, "c": 8.483}, "sites": [["Mg", "4f", "1/3", "2/3", 0.5774], ["Cu", "2c", "1/3", "2/3", 0.25], ["In", "2b", 0, 0, 0.25]], "relaxed_in": "r²SCAN", "starting_structure": "a calculated one from the Alexandria database"}, "values": {"mean_charges_e": {"Mg": 1.44, "Cu": -2.02, "In": -0.86}, "mean_basin_volumes_Å3": {"Mg": 7.7, "Cu": 30.6, "In": 30.6}}, "ground_state": {"method": "r²SCAN", "program": "our DFT code", "energy_above_hull_meV_per_atom": 42, "magnetic_order": "none"}, "run_times": {"this_property": ["Our DFT code, r²SCAN single point with Bader charges (8 atoms, 726 k-points): 22 s on 4 vCPUs (AMD EPYC)."]}}